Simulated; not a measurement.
{"subject": "a clean grain boundary", "material": "W (bcc)", "boundary": "Σ11 (441)/(-2-25)[1-10] asymmetric tilt boundary", "method": "Plane-wave PAW DFT in our DFT code, at 0 K, without vibrations or spin–orbit coupling. The cell is a periodic bicrystal of 97 atoms, with two equivalent boundaries about 14 Å apart. r²SCAN relaxed its atoms (to 0.01 eV/Å, from a shaken start in place of the program's test for saddles) and its third vector, with the other two held at r²SCAN's bulk lattice. The boundary's energy is the bicrystal's excess over the perfect crystal, on the same k-points in the plane. The work of separation is the energy to part one boundary into two faces in the same repeat, so it has no plastic work and no larger reconstruction. The faces are as the cut leaves them, and may keep part of the boundary. r²SCAN relaxed the faces on a coarser mesh, and their energy is on the bicrystal's. The values in PBEsol and RPBE are single points on r²SCAN's structures, scaled evenly to each method's own bulk volume. The bicrystal's mesh has 64 k-points, a Gaussian smearing of 0.15 eV is extrapolated to none, and the smooth cutoff's middle is 450 eV in r²SCAN, 450 eV in PBEsol and 450 eV in RPBE. The search for lower electronic states was on for these energies.", "search": "Potentials only proposed the structures. 3,177 trials, many with annealing, varied the grains' slide and the boundary's number of atoms, in repeats of up to 2 coincidence cells. Most ran on the learned potential NEP89, and the learned potential PET-MAD ranked the best. The first two searches, which were independent, ended on the same energy. r²SCAN relaxed 4 candidates, and this is the lowest that ended soundly, or the simplest within 0.003 J/m² plus 0.7% of it. The cut is the weakest that the potential found among 76 flat and wavy ones.", "lab_check": "This sort missed its lab check, of clean boundaries in metals. The median of three of our higher-energy boundaries stood for a polycrystal. The energies were measured hot, and ours are at 0 K. Works of separation are unchecked.", "our_tests": "These are of samples from all our crystals. Of 62 boundaries searched again, about three times as long and from other seeds, 4 fell by 3 to 5% in energy and no other by over 1%. In 30, grains 1.7 times as thick changed the energy by 1.3% on average (at most 6.5%), and the excess volume by 0.03 Å (10% of its mean). Relaxing 13 again, with no symmetry and the program's own tolerances and test for saddles, left 12 within 0.5%, while one grain of the other transformed. On six, VASP's r²SCAN was within 3% of our DFT code's in the work of separation, and in the energy within 4%, or 0.003 J/m² for a twin of 0.02.", "geometry": {"disorientation_deg": 50.5, "lower_grain's_directions": {"x": "[1-10]", "y": "[11-8]"}, "r²SCAN_lattice_constants_A": [3.169, 3.169, 3.169], "in_series": ["the misorientation of the (113) twin, on other planes through [1-10], at 54.7° (the plane's inclination to (113))"]}, "boundary_energy_J_m2": {"r²SCAN": 2.847, "PBEsol": 2.713, "RPBE": 2.525}, "work_of_separation_J_m2": {"r²SCAN": 4.86, "PBEsol": 5.07, "RPBE": 4.22}, "agreement": "The methods agree on the sign of the boundary's energy, and span 11% of r²SCAN's value. The methods agree on the sign of the work of separation, and span 17% of r²SCAN's value.", "r²SCAN_plain_faces": {"about": "r²SCAN relaxed the perfect crystal's slab, 14 Å thick or more and in its smallest repeat, at the flat cut on this plane that the potential found weakest. Where the grains' planes differ, it's the mean of their two slabs. The work to those faces is the work of that cleaving less the boundary's energy.", "work_of_cleaving_the_perfect_crystal_J_m2": 7.69, "work_of_separation_to_those_faces_J_m2": 4.84}, "r²SCAN_form": {"about": "A bond joins atoms within 3.83 Å. An atom is disturbed if its nearest shells, of twelve or more atoms, lie, as a root mean square, over a tenth of the shortest bond from their places in either grain. A hole's radius is the distance from its middle to the nearest nucleus. Counts are for one boundary.", "excess_volume_A3_per_A2": 0.31, "repeat_in_coincidence_cells": 1, "repeat's_area_A2": 57.7, "the_boundary's_plane_is": "no mirror or glide plane", "disturbed_atoms_per_nm2": 31.2, "net_bonds_missing_per_nm2": 19.1, "bonds_cut_in_separation_per_nm2": 52.0, "shortest_distances_A": {"bicrystal": {"W–W": 2.45}, "bulk": {"W–W": 2.74}}, "roomiest_hole's_radius_A": {"bicrystal": 2.2, "bulk": 1.77}}, "r²SCAN_sites": {"about": "The 12 most disturbed of the boundary's unlike sites, and then the bulk's.", "columns": ["element", "height_over_the_boundary_A", "in_each_repeat", "bonds", "shortest_bond_A", "mean_bond_A", "voronoi_volume_A3", "bader_charge_e"], "rows": [["W", 0.59, 1, 11, 2.45, 2.82, 16.1, -0.11], ["W", 0.17, 1, 12, 2.59, 2.86, 16.1, -0.08], ["W", -0.57, 1, 12, 2.59, 2.91, 16.6, -0.18], ["W", 1.81, 1, 11, 2.6, 2.81, 15.8, -0.23], ["W", -0.24, 1, 12, 2.61, 2.88, 16.5, -0.1], ["W", -0.75, 1, 13, 2.73, 3.03, 18.4, 0.03], ["W", 1.39, 1, 13, 2.64, 2.94, 16.9, 0.01], ["W", -1.04, 1, 14, 2.73, 3.03, 17.9, 0.12], ["W", -1.68, 1, 12, 2.45, 2.85, 15.5, -0.12], ["W", 1.85, 1, 14, 2.59, 3.07, 18.2, 0.12], ["W", 0.6, 1, 14, 2.72, 3.05, 18.4, 0.13], ["W", 0.97, 1, 14, 2.67, 3.02, 17.4, 0.05], ["W", "bulk", null, 14, 2.74, 2.93, 15.9, 0.0]]}, "r²SCAN_other_forms": [{"repeat_in_coincidence_cells": 1, "boundary_energy_J_m2": 2.871, "excess_volume_A3_per_A2": 0.31}, {"repeat_in_coincidence_cells": 2, "boundary_energy_J_m2": 2.872, "excess_volume_A3_per_A2": 0.32}], "r²SCAN_structure": {"about": "The relaxed bicrystal, in Cartesian Å. One boundary lies at z = 13.69, and the other at about -1.", "cell": [[4.482, 0.0, 0.0], [2.241, 12.872, 0.0], [2.241, 3.625, 27.373]], "atoms": ["W 1.12 2.25 0.26", "W 3.36 0.53 0.91", "W 3.36 11.82 0.92", "W 5.60 10.31 1.38", "W 3.36 8.73 1.43", "W 5.60 7.22 1.80", "W 3.36 5.69 1.98", "W 1.12 4.12 2.26", "W 3.36 2.59 2.57", "W 1.12 1.00 2.87", "W 5.60 12.28 3.22", "W 3.36 10.72 3.46", "W 5.60 9.15 3.74", "W 3.36 7.60 3.98", "W 5.60 6.04 4.23", "W 3.36 4.50 4.50", "W 1.12 2.94 4.76", "W 3.36 1.38 5.07", "W 3.36 12.68 5.35", "W 5.60 11.11 5.67", "W 3.36 9.55 5.93", "W 5.60 7.99 6.20", "W 3.36 6.44 6.46", "W 5.60 4.88 6.71", "W 3.36 3.33 6.99", "W 1.12 1.76 7.24", "W 5.60 13.07 7.56", "W 3.36 11.49 7.84", "W 5.60 9.93 8.15", "W 3.36 8.38 8.42", "W 5.60 6.83 8.68", "W 3.36 5.28 8.94", "W 5.60 3.72 9.17", "W 3.36 2.16 9.45", "W 3.36 13.47 9.69", "W 5.60 11.88 10.04", "W 3.36 10.28 10.35", "W 5.60 8.75 10.65", "W 3.36 7.18 10.94", "W 5.60 5.65 11.12", "W 3.36 4.14 11.48", "W 5.60 2.56 11.53", "W 5.60 13.92 11.99", "W 3.36 12.34 12.01", "W 5.60 10.62 12.65", "W 3.36 9.05 12.93", "W 5.60 7.38 13.12", "W 5.60 4.33 13.45", "W 3.36 14.29 13.86", "W 3.36 11.45 14.28", "W 3.36 6.36 14.28", "W 3.36 3.52 14.66", "W 5.60 13.62 15.08", "W 5.60 10.94 15.50", "W 5.60 8.30 15.54", "W 5.60 5.58 15.75", "W 5.60 2.78 16.13", "W 3.36 12.91 16.55", "W 3.36 10.16 16.79", "W 3.36 7.47 16.88", "W 3.36 4.74 17.15", "W 5.60 14.88 17.52", "W 5.60 12.14 17.90", "W 5.60 9.39 18.12", "W 5.60 6.69 18.29", "W 5.60 3.97 18.56", "W 7.84 14.10 18.93", "W 3.36 11.35 19.27", "W 3.36 8.63 19.47", "W 3.36 5.93 19.65", "W 3.36 3.18 19.96", "W 5.60 13.31 20.33", "W 5.60 10.57 20.63", "W 5.60 7.87 20.82", "W 5.60 5.14 21.02", "W 7.84 15.27 21.36", "W 7.84 12.53 21.73", "W 3.36 9.81 22.00", "W 3.36 7.11 22.16", "W 3.36 4.36 22.39", "W 5.60 14.49 22.77", "W 5.60 11.75 23.14", "W 5.60 9.02 23.41", "W 5.60 6.33 23.50", "W 5.60 3.59 23.74", "W 7.84 13.71 24.15", "W 3.36 10.92 24.53", "W 3.36 8.20 24.75", "W 3.36 5.56 24.79", "W 5.60 15.75 25.20", "W 5.60 12.98 25.63", "W 5.60 10.14 26.00", "W 5.60 5.05 26.01", "W 7.84 15.08 26.43", "W 7.84 12.17 26.84", "W 3.36 9.12 27.17", "W 5.60 7.45 27.35"]}, "notes_on_the_results": {"doubts": ["In r²SCAN the cleaved cell is spin-polarised."]}, "run_times": ["search for the boundary's low forms, on the learned potential NEP89 (in LAMMPS) and the learned potential PET-MAD, 2 runs: 414 to 989 s each on 16 vCPUs (Intel Xeon).", "r²SCAN relaxation of the bulk, in our DFT code (1 atoms): 18 s on 16 vCPUs (AMD EPYC).", "r²SCAN relaxation of one form of the boundary, with single points of it and of the perfect crystal, in our DFT code, 3 runs (95 to 99 atoms): 455 to 753 s each on 16 vCPUs (AMD EPYC).", "r²SCAN relaxation of one form of the boundary, with single points of it and of the perfect crystal, in our DFT code (186 atoms): 616 s on 32 vCPUs (AMD EPYC).", "r²SCAN single points of the bicrystal and the perfect crystal, in our DFT code (97 atoms): 9,212 s on 16 vCPUs (Intel Xeon).", "search for the weakest cut, on the learned potential PET-MAD (97 atoms): 128 s on 16 vCPUs (AMD EPYC).", "r²SCAN relaxation and single point of the cleaved cell, in our DFT code (97 atoms): 3,992 s on 32 vCPUs (Intel Xeon).", "PBEsol relaxation of the bulk, in our DFT code (1 atoms): 13 s on 16 vCPUs (AMD EPYC).", "PBEsol single points of the bicrystal and the perfect crystal, in our DFT code (97 atoms): 5,007 s on 16 vCPUs (Intel Xeon Platinum 8259CL).", "PBEsol single point of the cleaved cell, in our DFT code (97 atoms): 645 s on 32 vCPUs (AMD EPYC 9755).", "RPBE relaxation of the bulk, in our DFT code (1 atoms): 14 s on 16 vCPUs (AMD EPYC).", "RPBE single points of the bicrystal and the perfect crystal, in our DFT code, in which at least one calculation stopped for want of memory: 710 s on 16 vCPUs (Intel Xeon Platinum 8488C).", "RPBE single points of the bicrystal and the perfect crystal, in our DFT code (97 atoms): 2,481 s on 32 vCPUs (AMD EPYC 9755).", "RPBE single point of the cleaved cell, in our DFT code (97 atoms): 776 s on 32 vCPUs (AMD EPYC 9755).", "r²SCAN single points of the bicrystal and the perfect crystal, in our DFT code, in which at least one calculation stopped for want of memory: 2,064 s on 16 vCPUs (Intel Xeon Platinum 8488C).", "r²SCAN single points of the bicrystal and the perfect crystal, in our DFT code (99 atoms): 120 s on one H100.", "r²SCAN single points of the bicrystal and the perfect crystal, in our DFT code (186 atoms): 4,578 s on 32 vCPUs (AMD EPYC 9755).", "search for the perfect crystal's weakest flat cut, on the learned potential PET-MAD (51 atoms): 49 s on 8 vCPUs (AMD EPYC).", "r²SCAN relaxation and single point of the cleaved cell, in our DFT code, 2 runs (51 atoms): 646 to 1,636 s each on 16 vCPUs (Intel Xeon 6975P-C, Intel Xeon Platinum 8488C)."]}